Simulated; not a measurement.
{"formula": "LiCaMgSiN3", "space_group": "C2/m", "property": "surface energy and band edges", "of": {"face": "(1 1 0)", "termination": "N, with LiCa at 0.34 Å beneath it as cut"}, "method": {"name": "r²SCAN on a slab, with HSE06 for the band edges that are marked so", "program": "dft", "known_error": "In our tests on ten faces, ionisation energies were on average 0.4 eV off in HSE06 and 0.8 in r²SCAN, and up to 1.1 and 1.7 too low (MgO), and seven faces' affinities 0.3 and 0.4 eV off on average, and up to 0.9 and 1.2; the surface energy is untested."}, "notes": ["The band edges are the crystal's own, and leave out the face's states in the gap.", "The cut breaks 11.9 Ca–N (2.49 Å) and 5.9 Mg–N (2.06 Å) bonds per nm², for the two new faces together.", "The slab is bare and stoichiometric. A learned potential (PET-OMat) chose its cut and starting positions, from which r²SCAN relaxed it, with its middle held. A reconstruction may have been missed.", "The remaining notes are on the crystal's structure and ground state.", "The gap in r²SCAN is typically 20 to 30% too narrow, by our tests."], "structure": {"cell": {"a": 5.55, "b": 9.82, "c": 5.984, "beta": 97.03}, "sites": [["Li", "4i", 0.1804, 0, 0.41], ["Ca", "4g", 0, 0.1804, 0], ["Mg", "4h", 0, 0.2648, 0.5], ["Si", "4i", 0.37, 0, 0.8216], ["N", "4i", 0.3081, 0, 0.1102], ["N", "8j", 0.2464, 0.3549, 0.3103]], "relaxed_in": "r²SCAN", "starting_structure": "a calculated one from the Materials Project", "slab": {"atoms": 70, "thickness_A": 24.0, "surface_cell": {"a": 5.64, "b": 5.98, "gamma": 86.6}}}, "values": {"surface_energy_J_per_m2": 1.4, "ionisation_energy_eV": 3.75, "electron_affinity_eV": 0.28, "ionisation_energy_hse06_eV": 4.17, "electron_affinity_hse06_eV": -0.02, "gap_at_face_eV": 2.11, "empty_surface_states_below_conduction_bottom_eV": 1.35, "tensile_surface_stress_averaged_over_directions_N_per_m": 1.1, "outer_atoms_move_out_from_slab_middle_A": {"N": -0.12}}, "ground_state": {"method": "r²SCAN", "program": "dft", "energy_above_hull_meV_per_atom": 3, "magnetic_order": "none"}, "run_times": {"this_property": ["The learned potential PET-OMat, first guess at the structure, which DFT may not use (14 atoms): 8 s on 4 vCPUs (Intel Xeon).", "The learned potential PET-OMat, screening and relaxations of candidate slabs, 3 runs (at most 128 atoms): from 97 s (1 face) to 12 min (13 faces) on 16 vCPUs (AMD EPYC), summing to 15 min.", "r²SCAN relaxation in a fixed cell, 2 runs (cell with vacuum): 10 s (42 atoms, 9 k-points, 7 steps) and 22 s (56 atoms, 6 k-points, 6 steps) on 16 vCPUs.", "r²SCAN relaxation in a fixed cell (42 atoms, 9 k-points, cell with vacuum, 5 steps): 31 s on 4 vCPUs (AMD EPYC 9R45).", "r²SCAN single point, 6 runs: from 16 s (14 atoms, 80 k-points) to 44 s (56 atoms, 8 k-points, cell with vacuum) on 4 vCPUs (AMD EPYC), summing to 2.6 min.", "r²SCAN relaxation in a fixed cell, 3 runs (cell with vacuum, 6 steps): from 33 s (70 atoms, 9 k-points) to 53 s (84 atoms, 6 k-points) on 16 vCPUs (Intel Xeon), summing to 2.2 min.", "r²SCAN single point, 5 runs (cell with vacuum): from 7 s (56 atoms, 6 k-points) to 53 s (84 atoms, 8 k-points) on 16 vCPUs, summing to 1.7 min.", "r²SCAN single point (42 atoms, 6 k-points, cell with vacuum): 28 s on 4 vCPUs (Intel Xeon).", "r²SCAN single point with band energies, 3 runs (cell with vacuum): from 82 s (70 atoms, 16 k-points, bands at 38 k-points) to 2.2 min (84 atoms, 8 k-points, bands at 22 k-points) on 16 vCPUs (Intel Xeon), summing to 5.6 min.", "r²SCAN single point with band energies, 2 runs (14 atoms, bands at 1 k-point): 13 s (36 k-points) and 13 s (45 k-points) on 4 vCPUs (Intel Xeon).", "HSE06 single point with band energies (14 atoms, 36 k-points, bands at 4 k-points): 23 s on 16 vCPUs (Intel Xeon).", "HSE06 single point, 3 runs (cell with vacuum): from 66 s (42 atoms, 9 k-points) to 2.7 min (56 atoms, 6 k-points) on 16 vCPUs (Intel Xeon), summing to 5.3 min.", "Together these used 8.6 vCPU-hours.", "These runs were for 3 cuts of its faces together."]}}